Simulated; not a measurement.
{"formula": "Ti5Rh4Cu", "space_group": "P4/mmm", "property": "magnetic moments under pressure", "method": {"name": "r²SCAN, from cells of slightly less and more volume with the shape and atoms relaxed, at 0 K", "program": "dft", "known_error": "In our tests of r²SCAN on three strongly magnetic metals, the net moment's fall with pressure was within 12% of the measured one in two of them, but three times too small in YFe₂, and in 29 crystals whose d ln m/d ln V was 1 or more, another meta-GGA found no magnetic order in half, and typically differed by a factor of two in the rest."}, "caution": "Some of these results are doubtful; see the notes after them.", "structure": {"cell": {"a": 3.081, "c": 15.452}, "sites": [["Ti", "1a", 0, 0, 0], ["Ti", "2g", 0, 0, 0.2004], ["Ti", "2g", 0, 0, 0.4018], ["Rh", "2h", 0.5, 0.5, 0.099], ["Rh", "2h", 0.5, 0.5, 0.2976], ["Cu", "1d", 0.5, 0.5, 0.5]], "relaxed_in": "r²SCAN", "starting_structure": "a calculated one from the Alexandria database"}, "values": {"log_moment_slope_with_log_volume": 7.26, "hydrostatic_bulk_modulus_GPa": 183}, "ground_state": {"method": "r²SCAN", "program": "dft", "energy_above_hull_meV_per_atom": 50, "magnetic_order": "antiferromagnetic"}, "notes_on_the_results": {"notes": ["With 2% less and more volume (steps of 0.02 in ln V), and the shape and atoms relaxed, in the same magnetic order, the pressure changes by +3.85 and −3.49 GPa, which is a bulk modulus of 183 GPa. Each 1% of volume changes a by 0.31% and c by 0.37%.", "The integral of the spin density's size, which is 0.11 μB per atom, changes by −14.29% when squeezed and by +14.76% when stretched, so d ln m/d ln V is 7.26.", "In this method a strain lowers the structure's energy, so it is mechanically unstable, and these results are for it with its symmetry kept.", "The remaining notes are on the crystal's structure and ground state.", "DFT often gives a metal weak moments that the real one lacks, so this one's may not be real."]}, "run_times": {"this_property": ["r²SCAN relaxation in a fixed cell, 7 runs (10 atoms, 576 k-points, spin-polarised): from 27 s (3 steps) to 1.9 min (4 steps) on 16 vCPUs, summing to 9.2 min."]}}